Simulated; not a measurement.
{"formula": "Ga2TeS4", "space_group": "I4/m", "property": "Seebeck coefficient against doping and temperature", "of": {"carriers": "holes"}, "method": {"name": "Boltzmann equation at a constant relaxation time, on r²SCAN's bands with spin–orbit coupling and without rVV10", "program": "The DFT code and BoltzTraP2 26.3.1", "known_error": "In our only tests with gaps over 1 eV in r²SCAN, on three oxides and TiCoSb, whose gaps reach 2.2 eV, it fell short of all 14 measured coefficients, typically by a third."}, "notes": ["BoltzTraP2 interpolated the bands from 300 k-points that symmetry leaves distinct, and misses further points near the edges by about 1 meV.", "Each mass is that of one parabolic band with as many holes and the same conductivity or Seebeck coefficient.", "The values without an axis are for grains of all orientations side by side.", "While one sign of carrier conducts, the coefficient depends on how the relaxation time changes with energy, and not on its length. The second set of values has scattering in proportion to the density of states, which in doped crystals missed measurements by more, nearly always falling short, and sometimes had the wrong sign.", "Doping only moves the Fermi level in the static crystal's bands, which is crude at 10²¹ per cm³. Phonon drag and polarons are left out, and whether the crystal can be so doped or so heated isn't calculated.", "The remaining notes are on the crystal's structure and ground state.", "The gap in r²SCAN+rVV10 is typically 20 to 30% too narrow, by our tests."], "caution": "Some of these results are doubtful; see the notes after them.", "structure": {"cell": {"a": 7.246, "c": 6.138}, "sites": [["Ga", "4d", 0, 0.5, 0.25], ["Te", "2a", 0, 0, 0], ["S", "8h", 0.1662, 0.333, 0]], "relaxed_in": "r²SCAN+rVV10", "starting_structure": "a calculated one from the Alexandria database"}, "values": {"net_doping_per_cm3": [1e+18, 1e+19, 1e+20, 1e+21], "seebeck_coefficient_microvolt_per_K": {"300 K": [554, 357, 173, 69], "600 K": [663, 466, 274, 120], "900 K": [726, 528, 333, 153]}, "seebeck_coefficient_with_scattering_by_density_of_states_microvolt_per_K": {"300 K": [496, 300, 121, -8], "600 K": [586, 388, 195, 31], "900 K": [648, 450, 254, 76]}, "seebeck_coefficient_by_axis_microvolt_per_K": {"a": {"300 K": [557, 360, 177, 75], "600 K": [670, 472, 280, 126], "900 K": [732, 534, 338, 156]}, "c": {"300 K": [550, 353, 169, 59], "600 K": [654, 456, 264, 110], "900 K": [718, 520, 324, 146]}}, "conductivity_over_relaxation_time_1e18_per_ohm_m_s": {"300 K": [0.027, 0.27, 2.6, 19], "600 K": [0.021, 0.21, 2.1, 16], "900 K": [0.016, 0.16, 1.5, 12]}, "conductivity_over_relaxation_time_by_axis_1e18_per_ohm_m_s": {"a": {"300 K": [0.023, 0.23, 2.2, 18], "600 K": [0.019, 0.19, 1.9, 15], "900 K": [0.014, 0.14, 1.4, 12]}, "c": {"300 K": [0.034, 0.34, 3.3, 22], "600 K": [0.026, 0.26, 2.5, 18], "900 K": [0.019, 0.18, 1.8, 14]}}, "fermi_level_below_the_valence_band_top_eV": {"300 K": [-0.1, -0.04, 0.03, 0.18], "600 K": [-0.27, -0.15, -0.02, 0.14], "900 K": [-0.47, -0.29, -0.11, 0.1]}, "conductivity_mass_in_electron_masses": {"300 K": [1.1, 1.1, 1.1, 1.5], "600 K": [1.3, 1.3, 1.4, 1.8], "900 K": [1.8, 1.8, 1.8, 2.3]}, "seebeck_mass_in_electron_masses": {"300 K": [1.6, 1.6, 1.6, 2.4], "600 K": [1.9, 1.9, 1.9, 2.3], "900 K": [2.0, 2.0, 2.0, 2.1]}, "highest_power_factor_over_relaxation_time_1e10_W_per_m_K2_s": {"300 K": 9.0, "600 K": 23, "900 K": 30}, "doping_at_that_power_factor_per_cm3": {"300 K": 1e+21, "600 K": 7e+20, "900 K": 7e+20}, "seebeck_coefficient_at_that_power_factor_microvolt_per_K": {"300 K": 69, "600 K": 139, "900 K": 175}, "with_a_coefficient_of_at_least_100_microvolt_per_K": {"highest_power_factor_over_relaxation_time_1e10_W_per_m_K2_s": {"300 K": 8.1}, "doping_at_that_power_factor_per_cm3": {"300 K": 2e+20}, "seebeck_coefficient_at_that_power_factor_microvolt_per_K": {"300 K": 128}}, "gap_of_these_bands_eV": 2.05}, "ground_state": {"method": "r²SCAN+rVV10", "program": "dft", "energy_above_hull_meV_per_atom": 8, "magnetic_order": "none"}, "notes_on_the_results": {"notes": ["The bands have a gap of 2.05 eV, against a gap of 2.06 eV without spin–orbit coupling.", "Within 0.3 eV of their top, the valence bands have maxima at a point near k = (0.01, 0, 0.51) (2 valleys) and at the zone-boundary point k = (0.5, 0.5, 0) (2 valleys, 0.18 eV lower). Here k is in the reciprocal axes of the conventional cell. Valleys with a barrier of under 15 meV between them count as one.", "The highest power factor is sought among the dopings of 10¹⁷ to 10²¹ per cm³ that give the coefficient the carriers' own sign, and leave the Fermi level within 0.5 eV of the gap. At 300 K it is still rising at one of those limits. At 300 K its coefficient is under 100 μV/K in size, so the carriers' own conduction of heat would leave a poor thermoelectric."]}, "run_times": {"this_property": ["r²SCAN single point, 2 runs (7 atoms): 8 s (4×4×4 k-mesh) and 10 s (256 k-points) on 4 vCPUs (AMD EPYC).", "r²SCAN single point with band energies, 4 runs (7 atoms, 4×4×4 k-mesh): from 7 s (bands at 36 k-points) to 12 s (bands at 79 k-points) on 4 vCPUs (AMD EPYC), summing to 35 s.", "r²SCAN+SOC single point with band energies, 3 runs (7 atoms, 4×4×4 k-mesh): from 8 s (bands at 42 k-points) to 20 s (bands at 183 k-points) on 16 vCPUs (AMD EPYC), summing to 46 s.", "BoltzTraP2, band interpolation and Boltzmann transport (7 atoms, 6 bands, 300 irreducible k-points): 5 s on 4 vCPUs (Intel Xeon).", "BoltzTraP2, band interpolation and search for valleys (7 atoms, 6 bands, 300 irreducible k-points): 3 s on 4 vCPUs (Intel Xeon).", "Together these used 16 vCPU-minutes."]}}